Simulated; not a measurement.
{"step": "SiH3Br* → SiH3* + Br*", "face": "Mo(110)", "about": "Part of a network of reactions for the thermal atomic layer deposition of Mo on itself. The slab was cut from the crystal at rev-vdW-DF2's lattice (a = 3.149 Å), and is 6.7 Å thick, with its lowest 50% of atoms held. In rev-vdW-DF2's tests of this slab with Cl, CO and an adatom, a finer k-mesh than the energies' moved an energy of adsorption by up to 0.03 eV (1.5%), a wider cell (where the site was the same) by 0.02 eV (0.8%), and more held layers by 0.02 eV (0.9%), where the percentages are of those energies' mean size. ", "method": "Plane-wave PAW DFT in our DFT code. rev-vdW-DF2 made the structures and vibrations, from starts that learned potentials proposed, and r²SCAN+rVV10, optB88-vdW and RPBE are single points on those structures. optB88-vdW is close kin to rev-vdW-DF2, so their agreement shows little, and RPBE has no dispersion, so it binds large fragments too weakly. A star marks what is adsorbed. Each fragment is alone in its cell on a clean face, where a film that grows is crowded and rough. Energies are electronic, with no zero-point energy unless they say so. The slab is Mo64, with its lowest 32 atoms held, in a cell of 1.12 nm² by 27.5 Å, with a dipole correction. Its k-mesh is 2×2 shifted for structures and 3×3 for energies, which are extrapolated from a Gaussian smearing of 0.2 eV. Each energy had a search for lower electronic states. rev-vdW-DF2's also tested for a magnet, and the other methods have spin only where it found one. Wavenumbers are with the slab held still, so by the reduced mass the stretch of a bond to one of its atoms is too low, by up to about half where that atom is much the lighter. Reactants and products are each at their lowest found, and apart, from runs that aren't among those timed here. For a metal complex that any cycle doses, a whole silane, H2, O2, O3 and N2O, that is only among the forms in which it lands from the gas. Free molecules and solids were relaxed in rev-vdW-DF2 too, in cells and meshes of their own, and each method has one cutoff for them and the slab. Atoms count as bonded within 1.22 times the sum of their covalent radii plus 0.1 Å, and hollows of different stacking aren't told apart.", "search": "The learned potential PET-MAD began 36 scans and 80 guesses with the bonds half made, and refined the lowest, which it also tried at 24 other places. Another learned potential climbed from 32 copies of the lowest tops. A second search began from a low pose of SiH3Br* that DFT had relaxed, and DFT also tried pulling that apart. DFT tried 4 of the lowest paths, and a lower one may exist. Moves between sites and conformers are taken to be faster than the step. One calculator jumped between all these structures, which is the likely cause of any warning on its trajectory's energy.", "known_errors": ["Against 15 barriers of small molecules on Ru, Rh, Ir and NiAl, derived from measurements (three are those of functionals that match molecular beams, one of them RPBE), the mean absolute error was 0.41 eV (46% of the mean size) in rev-vdW-DF2, 0.50 (55%) in r²SCAN+rVV10, 0.35 (39%) in optB88-vdW and 0.16 (18%) in RPBE. On average rev-vdW-DF2 put the 7 from the gas 0.56 eV (77%) too low, the 5 splittings on the surface 0.29 eV (31%) too low and the 3 recombinations 0.28 eV (22%) too high. In rev-vdW-DF2, 29 differences between them of over 0.2 eV (0.87 on average) were 58% off, and 86% had the right sign. So rev-vdW-DF2 missed our pass mark (0.2 eV and 25%, with differences under 50% off and 85% right in sign). RPBE met it. Trends between faces are barely tested. No measured case had a halogen, a precursor or a large ligand, or was on Mo or a silicide.", "A random 162 steps were searched again on PET-MAD alone, about three times as hard and from another seed. In rev-vdW-DF2 its top was over 0.1 eV lower (about 14% of a typical barrier) in 24, and that much higher in 11. Only 10 of the lower ones were converged saddles that lead to the products, and those were at most 0.5 eV lower.", "As a test of the program alone, VASP made r²SCAN+rVV10 single points on the same structures for 1099 steps of smaller fragments without spin. Its barriers differed from our DFT code's by a mean 0.004 eV (0.6% of their mean size), and by at most 0.03."], "outcome": "On the lowest proposed path DFT couldn't converge this step's saddle, so the barrier is only an estimate, which may be too high or too low. The top is no stationary point: DFT relaxed it with its reacting coordinates held where PET-MAD's path was highest, and with springs on any other bond within the adsorbate that was about to part. ", "reaction_energy_eV": {"rev-vdW-DF2": -1.2, "r²SCAN+rVV10": -1.26, "optB88-vdW": -1.22, "RPBE": -0.95, "range": "0.31 eV, 27% of their mean size (0.06 eV without RPBE)", "signs": "agree"}, "in_rev-vdW-DF2": {"apart": {"SiH3Br*": "Si to 3 Mo; H to 1 Mo (×3)", "Br*": "Br to 3 Mo", "SiH3*": "Si to 3 Mo; H to 1 Mo (×2)"}, "at_the_top": {"bonds_to_the_slab_Å": {"Si1–Mo(s)": [2.54, 2.55, 3.01, 3.05], "H3–Mo(s)": [1.82], "H4–Mo(s)": [1.82]}, "own_bonds_Å": {"Si1–H2": 1.49, "Si1–H3": 1.74, "Si1–H4": 1.75, "Si1–Br5": 2.33}, "bader_charge_e": -0.68, "bader_charges_e": {"Si1": 1.57, "H2": -0.63, "H3": -0.5, "H4": -0.49, "Br5": -0.63}, "work_function_eV": {"clean": 4.84, "with_it": 4.95}, "d_band_centre_of_the_bonded_atoms_when_clean_eV": -0.21, "largest_move_of_a_slab_atom_Å": 0.1, "wavenumbers_cm-1": "31i 45 83 188 269 346 374 435 677 689 946 1032 1536 1554 2116", "structure_Å": "Si1 0.00 0.00 2.05; H2 0.78 -0.55 3.20; H3 -1.04 -1.38 1.88; H4 0.96 1.45 1.86; Br5 -1.61 1.17 3.26; Mo(s) -0.97 -1.27 0.06; Mo(s) -1.92 1.34 0.09; Mo(s) 1.79 -1.28 0.00; Mo(s) 0.86 1.31 0.05"}}, "doubts": ["Some of these results are doubtful; see the notes after them."], "notes_on_the_results": {"doubts": ["On PET-MAD the molecule broke as it landed in 39 of 40 tries, so it probably also has a faster way to split than this one."]}, "run_times": ["a search for a fragment's poses with the learned potential PET-MAD (69 atoms): 122 s on 16 vCPUs (AMD EPYC).", "a search for a step's saddles with the learned potential PET-MAD, 2 runs (69 atoms): 1,664 to 2,196 s each on 16 vCPUs (AMD EPYC, Intel Xeon).", "rev-vdW-DF2 search for a saddle and its ends in our DFT code, with the learned potential PET-MAD choosing the steps, 5 runs (69 atoms): 588 to 1,739 s each on 16 vCPUs (AMD EPYC, Intel Xeon).", "rev-vdW-DF2 relaxation of a slab in our DFT code (64 atoms): 29 s on 16 vCPUs (AMD EPYC).", "rev-vdW-DF2 single point on a slab in our DFT code, with a search for lower electronic states, 3 runs (64 to 69 atoms): 26 to 581 s each on 16 vCPUs (AMD EPYC, Intel Xeon).", "r²SCAN+rVV10 single point on a slab in our DFT code, with a search for lower electronic states, 2 runs (64 to 69 atoms): 130 to 279 s each on 16 vCPUs (AMD EPYC, Intel Xeon).", "optB88-vdW single point on a slab in our DFT code, with a search for lower electronic states, 2 runs (64 to 69 atoms): 62 to 84 s each on 16 vCPUs (AMD EPYC, Intel Xeon).", "RPBE single point on a slab in our DFT code, with a search for lower electronic states, 2 runs (64 to 69 atoms): 35 to 53 s each on 16 vCPUs (AMD EPYC).", "searches for saddles and their ends with a learned potential, and not DFT (69 atoms): 12 s on one shared H100.", "rev-vdW-DF2 relaxation of a held top in our DFT code, with the learned potential PET-MAD choosing the steps (69 atoms): 204 s on 16 vCPUs (Intel Xeon).", "rev-vdW-DF2 force constants of an adsorbate by finite differences in our DFT code (69 atoms): 560 s on 16 vCPUs (Intel Xeon)."]}